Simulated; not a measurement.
{"property": "migration barrier of a dopant or an impurity", "host": "TiSi2", "host_structure": "C54", "guest": "Cr", "defect": "Cr on a site of Ti, paired with a vacancy of Ti", "definition": "The highest point of the lowest path that was found on which the guest can travel without end in at least one direction, counted from the defect's lowest form (a form is a relaxed local minimum). As for diffusion in equilibrium, the path needn't pass through that form, though a guest that starts there has to get out of it first. Only paths on which the vacancy stays within 4.9 Å of the guest's site count, so the path has any way that the vacancy needs round the guest as well as their exchange. At most one host atom may be on a site of another element, and it has to stay near the guest. It leaves out the energy to form the vacancy.", "method": "Plane-wave PAW DFT in our DFT code, on the host's r²SCAN lattice, with the supercell fixed and all atoms free. Forms were relaxed from many starts and joined by climbing-image elastic bands, in r²SCAN at 420 eV, in 96 sites with 2×2×2 k-points. In all it took 22 relaxations and 40 bands in r²SCAN. r²SCAN's barrier is from single points on the deciding structures, at 520 eV with 4×4×4 k-points. The moments were free, from one start in which none was reversed. There is no zero-point, thermal, spin–orbit or added dispersion term.", "known_errors": "r²SCAN missed 10 measured activation energies of solutes in Cu and Al by 0.23 eV on average (at worst 0.56 too low). No other host was checked. The search can miss a lower form or path. A second one, with other random starts and twice the effort, moved 3 of 97 barriers by over 0.1 eV. VASP, on the same structures, came within 0.02 eV of 18 r²SCAN barriers of closed-shell defects in hosts with a gap, on average, and 0.11 at worst.", "migration_barrier_eV": {"r2SCAN": 4.0}, "r2SCAN_barrier_is_for_travel": "along [0 1 1]", "highest_hop_in_which_the_guest_moves": {"top_over_the_lowest_form_eV": {"r2SCAN": 3.5}, "top_over_its_own_lower_end_in_r2SCAN_as_relaxed_eV": 3.49}, "directions": {"about": "These are r²SCAN's as relaxed, and those by extent count from form A. Directions and planes are in the conventional cell, and stand for their equivalents, which together may span more dimensions than one path does. All but the lowest had a lighter search, and so are upper bounds.", "r2SCAN_barriers_by_extent_of_travel_eV": {"along [0 1 1]": 3.96, "in all three dimensions": 4.59}}, "path": {"about": "Structures and energies here are r²SCAN's as relaxed, before the final single points, and energies count from form A. A letter stands for all of a form's copies by symmetry, and a hop may be taken either way. Up to five of the lowest forms are listed, with those on the path. Other atoms than those named may lie well off their sites.", "forms": {"A": {"r2SCAN_energy_eV": 0.0, "is": "Cr on a site of Ti, with a site of Ti empty 3.2 Å from its own. Nearest to the guest are 10 Si at 2.45 to 2.71 Å."}, "B": {"r2SCAN_energy_eV": 0.16, "is": "Cr on a site of Ti, with a site of Ti empty 4.8 Å from its own. Nearest to the guest are 10 Si at 2.48 to 2.72 Å."}, "C": {"r2SCAN_energy_eV": 0.17, "is": "Cr on a site of Ti, with a site of Ti empty 4.9 Å from its own. Nearest to the guest are 10 Si at 2.48 to 2.73 Å."}, "D": {"r2SCAN_energy_eV": 0.22, "is": "Cr on a site of Ti, with a site of Ti empty 4.8 Å from its own. Nearest to the guest are 10 Si at 2.49 to 2.75 Å."}, "E": {"r2SCAN_energy_eV": 0.36, "is": "Cr on a site of Ti, with a site of Ti empty 4.7 Å from its own. Nearest to the guest are 4 Si at 2.49 to 2.50 Å and 6 Si at 2.71 to 2.88 Å."}}, "hops": [{"hop": 1, "between": ["A", "B"], "largest_moves": "Ti by 3.2 Å", "r2SCAN_energies_along_it_eV": [0.0, 0.28, 1.46, 2.74, 3.6, 3.88, 3.71, 3.03, 1.64, 0.66, 0.16]}, {"hop": 2, "between": ["E", "B"], "largest_moves": "Ti by 3.3 Å", "r2SCAN_energies_along_it_eV": [0.36, 0.76, 1.97, 2.92, 3.94, 3.63, 2.28, 1.12, 0.48, 0.16]}, {"hop": 3, "between": ["E", "D"], "largest_moves": "Ti by 3.3 Å", "r2SCAN_energies_along_it_eV": [0.36, 0.76, 1.99, 2.97, 3.96, 3.65, 2.72, 1.19, 0.54, 0.22], "is_the_highest": true, "its_moments_or_occupations_change_on_the_way": true}, {"hop": 4, "between": ["A", "A"], "largest_moves": "Cr by 3.3 Å", "r2SCAN_energies_along_it_eV": [0.0, 0.48, 1.75, 2.62, 3.49, 3.13, 2.32, 0.98, 0.36, 0.0]}], "a_sequence_of_hops_that_repeats": [1, 2, 3, 3, 2, 1, 4], "at_the_highest_saddle": "Nearest to the guest are 10 Si at 2.48 to 2.79 Å."}, "r2SCAN_as_relaxed_by_sites_in_the_supercell_eV": {"96": 3.96}, "structures": {"about": "The cells are the host's r²SCAN ones. The atoms are those within 4.5 Å of the guest, in Å from it, as r²SCAN relaxed them. The saddle needn't lie beside the lowest form.", "space_group": "Fddd (70)", "conventional_cell_ang": [[4.78, 0.0, 0.0], [0.0, 8.231, 0.0], [0.0, 0.0, 8.519]], "supercell_ang": [[0.0, 8.231, -8.519], [0.0, -8.231, -8.519], [-9.56, 8.231, 0.0]], "lowest_form": ["Cr 0.00 0.00 0.00", "Si 1.16 0.68 2.06", "Si 1.14 -0.72 -2.08", "Si -1.20 -0.74 2.04", "Si -1.17 0.69 -2.10", "Si -0.10 -2.64 -0.12", "Si -2.37 1.29 -0.01", "Si 2.35 1.31 -0.04", "Si -0.02 2.70 -0.02", "Si 2.35 -1.34 0.00", "Si -2.30 -1.43 -0.12", "Ti 1.17 -2.09 2.09", "Ti -1.21 2.05 2.12", "Ti 1.18 2.05 -2.16", "Si 1.18 3.37 2.09", "Si -1.20 3.34 -2.16", "Si -1.18 -3.39 2.10", "Si 3.56 -0.73 2.10", "Si 3.55 0.69 -2.15", "Si 1.16 -3.41 -2.18", "Si -3.59 0.69 2.10", "Si -3.59 -0.75 -2.17", "Si -0.02 1.30 4.23", "Si -0.12 -1.44 -4.18", "Si -0.01 -1.36 4.22", "Si -0.02 1.30 -4.27"], "highest_saddle": ["Cr 0.00 0.00 0.00", "Si 1.14 0.75 2.06", "Si -1.21 0.61 -2.08", "Si -1.21 -0.69 2.07", "Si 1.15 -0.74 -2.09", "Si -2.08 1.38 0.07", "Si 2.34 -1.30 0.00", "Si -2.39 -1.21 -0.05", "Si 2.36 1.34 -0.01", "Si -0.04 -2.71 0.01", "Si 0.01 2.79 0.04", "Ti 1.14 2.05 -2.13", "Ti 1.17 -2.05 2.13", "Ti -1.22 -2.11 -2.14", "Ti -1.20 2.10 2.20", "Si 1.16 -3.39 -2.13", "Si -1.23 -3.37 2.14", "Si 3.55 -0.69 2.09", "Si -1.22 3.40 -2.12", "Si 3.54 0.70 -2.14", "Si 1.18 3.40 2.15", "Si -3.66 0.71 2.02", "Si -3.58 -1.03 -2.24", "Ti -4.18 1.04 -1.04", "Si -0.06 -1.35 4.24", "Si -0.04 -1.33 -4.25", "Si -0.04 1.34 -4.25", "Si -0.04 1.31 4.27"]}, "warnings_in_any_run_including_those_set_aside": {"cutoff_below_recommended": "The cutoff of 420 eV is below the recommended 500 eV.", "changed_spin": "At image 4: The magnetic moment of an atom or the cell changed by 0.5 Bohr magnetons between two SCF runs.", "lost_moment": "An atom or the cell lost its initial magnetic moment.", "neb_electronic_states": "The barrier may be based on energies from two different electronic states.", "neb_end_point": "The last end point is at least 1.856 eV higher than another geometry on the same side of the energy maximum, so the barrier from this end point is underestimated."}, "run_times": ["a stretch of the search, which is many r²SCAN relaxations and elastic bands, in our DFT code, 10 runs (95 atoms): 3,087 to 7,031 s each on 16 vCPUs (AMD EPYC).", "r²SCAN single point, at the higher cutoff and on the finer mesh, in our DFT code, 9 runs (95 atoms): 382 to 792 s each on 16 vCPUs (AMD EPYC)."]}